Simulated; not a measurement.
{"subject": "GaP with Se on 6.25% of the P sites (1.5×10²¹ cm⁻³)", "series": ["Dopants on 6.25% of the P sites of GaP (1.5×10²¹ cm⁻³)", "Se on P in GaP"], "host": {"name": "GaP", "space_group": "F-43m", "conventional_vectors_ang": {"a": [5.452, 0.0, 0.0], "b": [0.0, 5.452, 0.0], "c": [0.0, 0.0, 5.452]}, "about": "Its lattice was relaxed beforehand in our DFT code, with r²SCAN.", "conduction_edge_at": "0.86 of the way from Γ to X", "valence_edge_at": "Γ"}, "cell": {"about": "One neutral dopant in a periodic cell with the undoped lattice, so the dopants form an ordered array, all of them substitutional, with no pairs, clusters or compensating defects. It doesn't show whether so much can be dissolved, or how much of it would be active in a real sample. In particular, one neutral dopant can't form a negative DX centre by taking another's electron.", "formula": "Ga16P15Se", "nearest_dopants_apart_ang": 9.4, "vectors_ang": [[-5.452, 5.452, 5.452], [5.452, -5.452, 5.452], [5.452, 5.452, -5.452]]}, "structure": {"method": "r²SCAN in VASP 6.6.1 (our patched build), on a k-mesh of 3×3×3, through Γ, with our own optimiser. PBEsol first relaxed 6 starts with no symmetry in a cell of 64 atoms: the dopant on its site, with its neighbours moved out or in, with a bond broken in either of two ways, and shaken. r²SCAN then relaxed the lowest few there, each with the symmetry that it nearly had, and the best once more with no symmetry and a bond stretched. The lowest, and up to three others that might be lower at this concentration, were then relaxed in this cell. A form with less symmetry is taken only if it's lower by about 0.03 eV. In r²SCAN, a dopant whose valence differs from the replaced atom's began with a moment, and unless one is given lost it, or was lower without it. A hybrid's own relaxation, which wasn't run, might trap a carrier that this leaves free.", "site": "P site, beside 4 Ga", "point_group": "-43m", "keeps_the_site's_symmetry": true, "dopant's_move_ang": 0.0, "bonds_ang": ["Ga 2.525", "Ga 2.525", "Ga 2.525", "Ga 2.525"], "the_replaced_atom's_bonds_ang": ["Ga 2.361", "Ga 2.361", "Ga 2.361", "Ga 2.361"], "atoms_near_the_dopant_ang": ["Se 0.000 0.000 0.000", "Ga 1.458 1.458 -1.458", "Ga 1.458 -1.458 1.458", "Ga -1.458 1.458 1.458", "Ga -1.458 -1.458 -1.458", "P -0.011 -2.739 2.739", "P -0.011 2.739 -2.739", "P -2.739 -0.011 2.739", "P 2.739 2.739 0.011", "P 2.739 0.011 2.739", "P -2.739 2.739 -0.011", "P 0.011 2.739 2.739", "P 0.011 -2.739 -2.739", "P 2.739 -0.011 -2.739", "P 2.739 -2.739 -0.011", "P -2.739 0.011 -2.739", "P -2.739 -2.739 0.011"]}, "lattice_strain": {"method": "r²SCAN in VASP 6.6.1 (our patched build): the doped cell's stress, less the undoped cell's and corrected for the plane waves' cutoff and the forces left on its atoms, over the host's stiffness. This is the strain that would free the cell, to first order, averaged over the dopant's orientations. It includes the free carriers' own effect. The bands below are at the undoped lattice, and the gap's further change is the undoped host's under this strain, in r²SCAN.", "known_error": "Against measured lattices, for 17 dopants in Si, Ge, diamond, GaAs, GaSb and two oxides, the median error in the strain over the dopants' density was 0.25 Å³, or 9%, with every sign right, which passed our check. In those oxides, Nb's in SrTiO₃ was 1% too large, and Sn's in In₂O₃ 37% too small. It has no layered host. ", "mean_linear_strain_percent": 0.303, "linear_strain_over_the_dopants'_density_ang3": 1.97, "gap's_further_change_eV": 0.015}, "bands": {"method": "Each method is a self-consistent run in VASP 6.6.1 (our patched build) on the structure above, with a Gaussian smearing of 0.08 eV and no spin–orbit coupling. Our own script unfolds its orbitals by projecting them on the host's Bloch states. A doped cell's band edge is where most of the weight of the host's edge state has gone, so the dopant's own states may lie in the gap beyond it. Where the dopant splits degenerate states, an edge or valley is the mean of those that fold onto one k-point of the cell. Changes are from the same cell with no dopant, and an edge's own shift is against the mean potential at the cores of the host's atoms beyond the dopant's neighbours. A share on an atom is that of the weight within all the atoms' spheres. Carriers count as free where over half of their orbital (or 35%, if that gives a whole number of them) lies on the host's few states nearest the edge, or nearly all on its nearest dozen, and the edge itself holds some. Two filled orbitals that share one such state evenly count as one. The plane waves reach 430 eV, with the PAW files Ga_d_GW, P_GW and Se_GW. The undoped host's Fermi surface for that many carriers comes from fine k-meshes of its primitive cell, in the same method, at 0 K, and gives the rigid bands' values. The unfolded band's shift and slope at 4 pairs of k-points then give the values with the dopant, and those with the same carriers in a uniform background in its place. Those points lie away from the array's Bragg planes, on HSE06's surface for the nearest of 0.5, 1, 2 or 3 carriers in the cell. An ordered array also slows an orbital just by mixing in the host's states that it folds nearby, as a random alloy wouldn't. So the slope is divided by that which the same mixture of up to 14 of the nearest would have in the rigid bands. The Fermi level and the edges keep the array's repulsion between those states, except among nearly level ones, whose mean is taken. The optical mass is ne²/ε₀ωp², with ωp unscreened, so a measured plasma edge lies lower by about √ε∞. It has no enhancement by phonons. None of these functionals has the carriers' dynamical screening, which narrows a real doped crystal's gap, and only the hybrid has part of their exchange. The array folds host states near the conduction edge onto each other, and the dopant's self-consistent potential mixes them. The scattering potential is the root-mean-square matrix element between those that first become nearly level, about 0.03 eV from the edge and 1.15 Å⁻¹ apart, times the cell's volume. Where a second band is nearly level at the same wavevector, the mean includes the element with it too, which may be zero by symmetry. In the Born approximation the rate of scattering between them goes as its square. It isn't a mobility, and says nothing of scattering between other states. It's left out where the dopant mixes them strongly with further levels.", "known_error": "The masses missed our check against measured plasma energies: for 10 pairs of host and dopant, HSE06's median error was 32%, and the meta-GGAs' 19 to 34%. In HSE06, Mo in In₂O₃ got no mass, and counts as a miss. P in Ge was within 1%, Sn in In₂O₃ about 10% too light, C in GaAs 45% too heavy, and Nb in SrTiO₃ 65% too light. Two labs' masses for Al in ZnO themselves differ by a factor of 1.8. The rise of the absorption edge, or of the Fermi level over the valence edge, missed our check: for 10 donors in oxides and GaN, HSE06's was always above the measured one, by a median of 0.24 eV, or 82%, and the meta-GGAs' by 0.23 to 0.29 eV. It had the right order in 39 of the 41 pairs of one lab's samples that differ by over 0.05 eV. The gap's narrowing by carriers missed our check: for Si in β-Ga₂O₃ and Zn in GaAs, HSE06 gave only about 12% of that inferred from measurements, and the meta-GGAs about 5%. In our tests on F in ZnO and Al in Si, a cutoff of 620 eV with finer grids moved the meta-GGAs' change of gap, Fermi level and mass by at most 1%. For Al in 54 atoms of Si, a finer k-mesh moved HSE06's by 3%, 1% and under 1%. The array's shape matters. For 147 dopants in two shapes of cell, scaled to one concentration, r²SCAN's change of gap differed by a median of 0.012 eV (28% of it), and for one in ten by over 0.04 eV, or more than its own size. Between two shapes of cell, for 120 donors and acceptors in r²SCAN, the dopant's effect on the Fermi level differed by a median of 0.006 eV (2% of its depth), and for one in ten by over 0.04 eV (9%). Its effect on the mass differed by under 4% of the mass for nine in ten. ", "HSE06, a screened hybrid": {"k_mesh": "2×2×2, shifted off Γ", "spin": "It was run without spin.", "outcome": "Each dopant gives 1 free electron to the host's conduction band, or 1.5×10²¹ cm⁻³.", "undoped_gap_eV": 2.263, "gap_change_eV": -0.07, "conduction_edge": {"shift_eV": -0.183, "weight_kept_percent": 76, "on_the_dopant_percent": 5.5, "split_between": [{"shift_eV": -0.183, "weight_percent": 76}, {"shift_eV": 0.226, "weight_percent": 23}]}, "valence_edge": {"shift_eV": -0.112, "weight_kept_percent": 98, "on_the_dopant_percent": 3.6}, "next_valleys": [{"band": "conduction", "at": "L", "from_the_edge_when_undoped_eV": 0.238, "change_eV": 0.072}, {"band": "conduction", "at": "Γ", "from_the_edge_when_undoped_eV": 0.505, "change_eV": -0.003}], "free_electrons": {"with_the_dopant": {"fermi_level_above_the_conduction_edge_eV": 0.387, "fermi_level_above_the_valence_edge_eV": 2.579, "optical_mass_in_electron_masses": 0.403, "unscreened_plasma_energy_eV": 2.3}, "undoped_in_a_uniform_background": {"gap_change_eV": -0.061, "fermi_level_above_the_conduction_edge_eV": 0.354, "optical_mass_in_electron_masses": 0.403, "unscreened_plasma_energy_eV": 2.3}, "undoped_with_rigid_bands": {"fermi_level_above_the_conduction_edge_eV": 0.336, "optical_mass_in_electron_masses": 0.409, "unscreened_plasma_energy_eV": 2.28, "states_at_the_fermi_level_per_eV_cm3": 8.9e+21}}, "band_at_the_fermi_surface": {"slope_over_the_undoped_band's": 1.01, "at_each_pair_of_k_points": [1.01, 1.02, 1.01, 1.01], "with_only_the_seven_nearest_put_down_to_the_array": 1.0, "with_the_array's_own_slowing": 0.96, "weight_kept_percent": 90, "on_the_dopant_percent": 4.5, "mostly_in_its_shell": "s", "on_the_replaced_atom_when_undoped_percent": 2.4}, "scattering_potential_for_electrons_eV_ang3": 93.0}, "r²SCAN, a meta-GGA": {"k_mesh": "6×6×6, shifted off Γ", "spin": "It was run without spin.", "outcome": "Each dopant gives 1 free electron to the host's conduction band, or 1.5×10²¹ cm⁻³.", "undoped_gap_eV": 1.848, "gap_change_eV": -0.012, "conduction_edge": {"shift_eV": -0.124, "weight_kept_percent": 81, "on_the_dopant_percent": 5.2, "split_between": [{"shift_eV": -0.124, "weight_percent": 81}, {"shift_eV": 0.254, "weight_percent": 17}]}, "valence_edge": {"shift_eV": -0.112, "weight_kept_percent": 98, "on_the_dopant_percent": 3.7}, "next_valleys": [{"band": "conduction", "at": "L", "from_the_edge_when_undoped_eV": 0.186, "change_eV": 0.023}, {"band": "conduction", "at": "Γ", "from_the_edge_when_undoped_eV": 0.485, "change_eV": -0.048}], "free_electrons": {"with_the_dopant": {"fermi_level_above_the_conduction_edge_eV": 0.334, "fermi_level_above_the_valence_edge_eV": 2.17, "optical_mass_in_electron_masses": 0.4, "unscreened_plasma_energy_eV": 2.31}, "undoped_in_a_uniform_background": {"gap_change_eV": -0.019, "fermi_level_above_the_conduction_edge_eV": 0.313, "optical_mass_in_electron_masses": 0.399, "unscreened_plasma_energy_eV": 2.31}, "undoped_with_rigid_bands": {"fermi_level_above_the_conduction_edge_eV": 0.309, "optical_mass_in_electron_masses": 0.4, "unscreened_plasma_energy_eV": 2.31, "states_at_the_fermi_level_per_eV_cm3": 9.7e+21}, "rigid_bands'_change_with_spin_orbit_coupling": {"fermi_level's_depth_eV": 0.0, "optical_mass_percent": 0}}, "band_at_the_fermi_surface": {"slope_over_the_undoped_band's": 1.0, "at_each_pair_of_k_points": [1.01, 1.0, 1.0, 1.0], "with_only_the_seven_nearest_put_down_to_the_array": 0.98, "with_the_array's_own_slowing": 0.96, "weight_kept_percent": 91, "on_the_dopant_percent": 4.1, "mostly_in_its_shell": "s", "on_the_replaced_atom_when_undoped_percent": 2.5}, "scattering_potential_for_electrons_eV_ang3": 85.0}, "TASK, a meta-GGA made for band gaps": {"k_mesh": "6×6×6, shifted off Γ", "spin": "It was run without spin.", "outcome": "Each dopant gives 1 free electron to the host's conduction band, or 1.5×10²¹ cm⁻³.", "undoped_gap_eV": 2.369, "gap_change_eV": -0.032, "conduction_edge": {"shift_eV": -0.156, "weight_kept_percent": 84, "on_the_dopant_percent": 4.9, "split_between": [{"shift_eV": -0.156, "weight_percent": 82}, {"shift_eV": 0.234, "weight_percent": 12}]}, "valence_edge": {"shift_eV": -0.124, "weight_kept_percent": 98, "on_the_dopant_percent": 3.6}, "next_valleys": [{"band": "conduction", "at": "L", "from_the_edge_when_undoped_eV": 0.239, "change_eV": 0.027}, {"band": "conduction", "at": "Γ", "from_the_edge_when_undoped_eV": 0.808, "change_eV": -0.079}], "free_electrons": {"with_the_dopant": {"fermi_level_above_the_conduction_edge_eV": 0.347, "fermi_level_above_the_valence_edge_eV": 2.684, "optical_mass_in_electron_masses": 0.394, "unscreened_plasma_energy_eV": 2.32}, "undoped_in_a_uniform_background": {"gap_change_eV": -0.051, "fermi_level_above_the_conduction_edge_eV": 0.33, "optical_mass_in_electron_masses": 0.393, "unscreened_plasma_energy_eV": 2.33}, "undoped_with_rigid_bands": {"fermi_level_above_the_conduction_edge_eV": 0.314, "optical_mass_in_electron_masses": 0.396, "unscreened_plasma_energy_eV": 2.32, "states_at_the_fermi_level_per_eV_cm3": 9.7e+21}}, "band_at_the_fermi_surface": {"slope_over_the_undoped_band's": 1.01, "at_each_pair_of_k_points": [1.02, 1.0, 1.0, 1.0], "with_only_the_seven_nearest_put_down_to_the_array": 0.99, "with_the_array's_own_slowing": 0.97, "weight_kept_percent": 91, "on_the_dopant_percent": 4.1, "mostly_in_its_shell": "s", "on_the_replaced_atom_when_undoped_percent": 2.5}, "scattering_potential_for_electrons_eV_ang3": 100.0}, "LAK, a meta-GGA made for gaps and bonding": {"k_mesh": "6×6×6, shifted off Γ", "spin": "It was run without spin.", "outcome": "Each dopant gives 1 free electron to the host's conduction band, or 1.5×10²¹ cm⁻³.", "undoped_gap_eV": 2.241, "gap_change_eV": 0.001, "conduction_edge": {"shift_eV": -0.112, "weight_kept_percent": 84, "on_the_dopant_percent": 5.1, "split_between": [{"shift_eV": -0.112, "weight_percent": 83}, {"shift_eV": 0.255, "weight_percent": 14}]}, "valence_edge": {"shift_eV": -0.113, "weight_kept_percent": 98, "on_the_dopant_percent": 3.6}, "next_valleys": [{"band": "conduction", "at": "L", "from_the_edge_when_undoped_eV": 0.234, "change_eV": 0.008}, {"band": "conduction", "at": "Γ", "from_the_edge_when_undoped_eV": 0.657, "change_eV": -0.071}], "free_electrons": {"with_the_dopant": {"fermi_level_above_the_conduction_edge_eV": 0.319, "fermi_level_above_the_valence_edge_eV": 2.561, "optical_mass_in_electron_masses": 0.43, "unscreened_plasma_energy_eV": 2.22}, "undoped_in_a_uniform_background": {"gap_change_eV": -0.001, "fermi_level_above_the_conduction_edge_eV": 0.306, "optical_mass_in_electron_masses": 0.429, "unscreened_plasma_energy_eV": 2.23}, "undoped_with_rigid_bands": {"fermi_level_above_the_conduction_edge_eV": 0.308, "optical_mass_in_electron_masses": 0.429, "unscreened_plasma_energy_eV": 2.23, "states_at_the_fermi_level_per_eV_cm3": 9.9e+21}}, "band_at_the_fermi_surface": {"slope_over_the_undoped_band's": 1.0, "at_each_pair_of_k_points": [1.01, 1.0, 1.0, 0.99], "with_only_the_seven_nearest_put_down_to_the_array": 0.98, "with_the_array's_own_slowing": 0.96, "weight_kept_percent": 91, "on_the_dopant_percent": 4.3, "mostly_in_its_shell": "s", "on_the_replaced_atom_when_undoped_percent": 2.5}, "scattering_potential_for_electrons_eV_ang3": 82.0}, "agreement": "The methods agree on the number of free carriers. At the undoped lattice the gap narrows in HSE06, r²SCAN and TASK, and changes by no more than 0.01 eV in LAK. Against the rigid bands', the optical mass changes by no more than 8% in HSE06, r²SCAN, TASK and LAK."}, "run_times": ["PBEsol relaxation of a doped cell in VASP, 6 runs (64 atoms): 215 to 404 s each on 8 vCPUs (AMD EPYC).", "r²SCAN relaxation of a doped cell in VASP, 2 runs (64 atoms): 646 to 3,372 s each on 32 vCPUs (AMD EPYC).", "r²SCAN relaxation of a doped cell in VASP (32 atoms): 715 s on 8 vCPUs (AMD EPYC).", "r²SCAN bands of the doped cell in VASP (32 atoms): 586 s on 16 vCPUs (AMD EPYC).", "r²SCAN stress of the doped cell in VASP (32 atoms): 1,755 s on 16 vCPUs (AMD EPYC).", "r²SCAN stress of the undoped cell in VASP (32 atoms): 496 s on 16 vCPUs (AMD EPYC).", "r²SCAN bands of the undoped cell in VASP (32 atoms): 999 s on 16 vCPUs (Intel Xeon).", "r²SCAN bands of the undoped cell with carriers in a uniform background in VASP (32 atoms): 832 s on 16 vCPUs (Intel Xeon).", "TASK bands of the doped cell in VASP (32 atoms): 1,168 s on 16 vCPUs (AMD EPYC).", "TASK bands of the undoped cell in VASP (32 atoms): 582 s on 16 vCPUs (Intel Xeon).", "TASK bands of the undoped cell with carriers in a uniform background in VASP (32 atoms): 576 s on 16 vCPUs (Intel Xeon).", "LAK bands of the doped cell in VASP (32 atoms): 509 s on 16 vCPUs (AMD EPYC).", "LAK bands of the undoped cell in VASP (32 atoms): 615 s on 16 vCPUs (AMD EPYC).", "LAK bands of the undoped cell with carriers in a uniform background in VASP (32 atoms): 729 s on 16 vCPUs (AMD EPYC).", "HSE06 bands of the doped cell in VASP (32 atoms): 1,403 s on 32 vCPUs (AMD EPYC).", "HSE06 bands of the undoped cell in VASP (32 atoms): 2,128 s on 32 vCPUs (Intel Xeon).", "HSE06 bands of the undoped cell with carriers in a uniform background in VASP (32 atoms): 1,823 s on 32 vCPUs (Intel Xeon)."]}